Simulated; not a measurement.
{"formula": "W6Fe6C", "space_group": "Fd-3m", "property": "relaxed structure and formation energy", "method": {"name": "r²SCAN", "program": "dft", "known_error": "On magnetic metals in our tests, it missed measured formation enthalpies by 0.08 eV per atom and volumes by 2% on average. Its competing phases and elements may have used one too. Put on one zero, their energies agreed within 0.13 meV per atom in nine of ten, but about one magnetic run in fifty ended in another state."}, "notes": ["A learned potential took the relaxation's first steps, and DFT finished it. No distortion of lower symmetry was looked for, except any that an order of spins or orbitals brings, so the crystal may be unstable against one.", "The values with spin–orbit coupling rest on a further run, with no atom moved and the spins started along c. All the others leave it out.", "The hull is built from a list of measured and predicted phases of these elements, in the same method. Most of those were relaxed by a learned potential and then loosely by DFT, which in a few left the potential's cell as it was.", "In our tests the cohesive energies of 22 transition metals missed by 0.4 eV per atom on average, and a compound carries its elements' errors in proportion.", "The states at the Fermi level are averaged over about 0.1 eV.", "A label such as Fe1 counts that element's sites, in the structure's order.", "Our list of phases has no other structure of this formula, so none was compared.", "r²SCAN puts the magnetic metals Cr, Fe and Co too low in energy beside many of their compounds, so one that has been made can seem unstable, most of all where that element is among its competing phases. In our tests, the formation energies of CoSb, Co₂P, Zr₂Co, HfCo₂, FeGe, FeSi and Cr₃Si lay about 0.1 to 0.2 eV per atom above measured ones, but those of Pt's alloys with Cr or Fe (CrPt₃, FePt, FePt₃ and Fe₃Pt) lay about as far below.", "r²SCAN can give a metal moments that are too large, or that the real one lacks, and can choose the wrong order."], "values": {"formation_energy_eV_per_atom": 0.049, "energy_above_hull_meV_per_atom": 76, "cohesive_energy_eV_per_atom": 6.37, "band_gap_eV": 0.0, "states_at_fermi_level_per_eV_per_atom": 0.59, "unenhanced_sommerfeld_coefficient_mJ_per_K2_per_mol_of_atoms": 1.39, "density_g_per_cm3": 14.4, "volume_Å3_per_atom": 12.86, "magnetic_order": "ferromagnetic", "kind_of_order_is_decided_in_this_method": true, "net_moment_μB_per_formula_unit": 14.07, "formation_energy_with_spin_orbit_eV_per_atom": 0.056, "band_gap_with_spin_orbit_eV": 0.0, "states_at_fermi_level_with_spin_orbit_per_eV_per_atom": 0.58, "dimensions_of_bonding": 3, "is_polar": false, "nearest_neighbours_Å": {"W–C": 2.15, "Fe–Fe": 2.37}, "neighbours": {"W": "1 C at 2.15 Å, 6 Fe (2 at 2.64, 2 at 2.77 and 2 at 2.78 Å) and 8 W (4 at 2.89 and 4 at 3.04 Å)", "Fe1": "6 Fe at 2.37 Å and 6 W at 2.78 Å [icosahedron]", "Fe2": "6 Fe (3 at 2.37 and 3 at 2.54 Å) and 6 W (3 at 2.64 and 3 at 2.77 Å) [icosahedron]", "C": "6 W at 2.15 Å [CW₆ octahedron]"}, "lowest_mixture_of_other_formulas": [{"formula": "Fe", "share_of_atoms": 0.462}, {"formula": "W", "share_of_atoms": 0.385}, {"formula": "WC", "space_group": "P-6m2", "share_of_atoms": 0.154, "formation_energy_eV_per_atom": -0.177, "structure_is_from": "the Materials Project"}], "energy_above_that_mixture_meV_per_atom": 76}, "measured": ["Measured at an unlisted temperature: a = 10.930 Å (Izvestiya Akademii Nauk SSSR, Seriya Fizicheskaya 15, 24, 1951; COD 1530929). The relaxed volume is 2.4% larger. In the measured cell, the relaxed fractional coordinates put every atom within 0.01 Å of its measured place.", "Measured: volume 12.56 Å³/atom (diffraction)."], "structure": {"origin_choice": 2, "cell": {"a": 11.018}, "sites": [["W", "48f", 0.4301, 0.125, 0.125], ["Fe", "16c", 0, 0, 0], ["Fe", "32e", 0.2065, 0.2065, 0.2065], ["C", "8b", 0.375, 0.375, 0.375]], "relaxed_in": "r²SCAN", "before_relaxation": {"source": "a measured one from the Crystallography Open Database", "space_group": "Fd-3m", "origin_choice": 2, "cell": {"a": 10.93}, "sites": [["W", "48f", 0.43, 0.125, 0.125], ["Fe", "16c", 0, 0, 0], ["Fe", "32e", 0.207, 0.207, 0.207], ["C", "8b", 0.375, 0.375, 0.375]]}}, "notes_on_the_results": {"notes": ["The formation energy is relative to bcc W, ferromagnetic bcc Fe and graphite.", "The relaxed crystal is itself among the listed phases, one from the Materials Project, and the Materials Project or the COD lists a sample in its space group."]}, "run_times": {"relaxation_and_ground_state": ["The learned potential PET-OMat, first guess at the structure, which DFT may not use (26 atoms): 7 s on 4 vCPUs (Intel Xeon).", "r²SCAN single point, 5 runs (26 atoms): from 13 s (5×5×5 k-mesh, light settings) to 37 s (5×5×5 k-mesh, spin-polarised, light settings) on 4 vCPUs (AMD EPYC), summing to 1.9 min.", "r²SCAN single point, 13 runs (spin-polarised): from 9 s (26 atoms, 128 k-points, light settings) to 96 s (26 atoms, 7×7×7 k-mesh) on 16 vCPUs (AMD EPYC), summing to 7.1 min.", "r²SCAN relaxation, 3 runs (26 atoms, 5×5×5 k-mesh, spin-polarised): from 15 s (5 steps) to 84 s (6 steps) on 16 vCPUs (AMD EPYC), summing to 2.5 min.", "r²SCAN single point (26 atoms, 5×5×5 k-mesh, spin-polarised, light settings): 49 s on 16 vCPUs (AMD EPYC).", "r²SCAN single point with band energies (26 atoms, 7×7×7 k-mesh, bands at 47 k-points, spin-polarised): 30 s on 16 vCPUs (AMD EPYC).", "r²SCAN single point with density of states (26 atoms, 4×4×4 k-mesh, 8×8×8 k-mesh for the density of states, spin-polarised): 17 s on 16 vCPUs (AMD EPYC).", "r²SCAN+SOC single point with density of states (26 atoms, 4×4×4 k-mesh, 8×8×8 k-mesh for the density of states): 11 min on 16 vCPUs (AMD EPYC).", "Together these used 6.2 vCPU-hours."]}}